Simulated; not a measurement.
{"formula": "Y3Fe8Al", "space_group": "R3m", "property": "relaxed structure and formation energy", "method": {"name": "r²SCAN", "program": "dft", "known_error": "On magnetic metals in our tests, it missed measured formation enthalpies by 0.08 eV per atom and volumes by 2% on average. Its competing phases and elements may have used any of our builds. Put on one zero, their energies agreed within 0.13 meV per atom in nine of ten, but about one magnetic run in fifty ended in another state."}, "notes": ["A learned potential took the relaxation's first steps, and DFT finished it. No distortion of lower symmetry was looked for, except any that an order of spins or orbitals brings, so the crystal may be unstable against one.", "The hull is built from a list of measured and predicted phases of these elements, in the same method. Most of those were relaxed by a learned potential and then loosely by DFT, which in a few left the potential's cell as it was.", "In our tests the cohesive energies of 22 transition metals missed by 0.4 eV per atom on average, and a compound carries its elements' errors in proportion.", "The states at the Fermi level are averaged over about 0.1 eV.", "A label such as Y1 counts that element's sites, in the structure's order.", "The formation energy is relative to hcp Y (ferromagnetic in r²SCAN, unlike the real metal; the moments lower that metal by about 40 meV per Y atom), ferromagnetic bcc Fe and fcc Al.", "Our list of phases has no other structure of this formula, so none was compared.", "r²SCAN puts the magnetic metals Cr, Fe and Co too low in energy beside many of their compounds, so one that has been made can seem unstable, most of all where that element is among its competing phases. In our tests, the formation energies of CoSb, Co₂P, Zr₂Co, HfCo₂, FeGe, FeSi and Cr₃Si lay about 0.1 to 0.2 eV per atom above measured ones, but those of Pt's alloys with Cr or Fe (CrPt₃, FePt, FePt₃ and Fe₃Pt) lay about as far below.", "r²SCAN can give a metal moments that are too large, or that the real one lacks, and can choose the wrong order."], "structure": {"cell": {"a": 5.125, "c": 25.084}, "sites": [["Y", "3a", 0, 0, 0], ["Y", "3a", 0, 0, 0.1271], ["Y", "3a", 0, 0, 0.5066], ["Fe", "3a", 0, 0, 0.3173], ["Fe", "3a", 0, 0, 0.8153], ["Fe", "9b", 0.1641, 0.8359, 0.8994], ["Fe", "9b", 0.1688, 0.8312, 0.3953], ["Al", "3a", 0, 0, 0.6296]], "relaxed_in": "r²SCAN", "before_relaxation": {"source": "a calculated one from the Alexandria database", "space_group": "R3m", "cell": {"a": 5.05, "c": 24.711}, "sites": [["Y", "3a", 0, 0, 0], ["Y", "3a", 0, 0, 0.1272], ["Y", "3a", 0, 0, 0.5064], ["Fe", "3a", 0, 0, 0.3148], ["Fe", "3a", 0, 0, 0.8147], ["Fe", "9b", 0.1665, 0.8335, 0.901], ["Fe", "9b", 0.1687, 0.8313, 0.3956], ["Al", "3a", 0, 0, 0.6294]]}}, "values": {"formation_energy_eV_per_atom": 0.002, "energy_above_hull_meV_per_atom": 96, "cohesive_energy_eV_per_atom": 4.44, "band_gap_eV": 0.0, "states_at_fermi_level_per_eV_per_atom": 0.65, "unenhanced_sommerfeld_coefficient_mJ_per_K2_per_mol_of_atoms": 1.53, "density_g_per_cm3": 6.46, "volume_Å3_per_atom": 15.85, "magnetic_order": "antiferromagnetic", "kind_of_order_is_decided_in_this_method": true, "net_moment_μB_per_formula_unit": 0.0, "dimensions_of_bonding": 3, "is_polar": true, "nearest_neighbours_Å": {"Fe–Fe": 2.47, "Fe–Al": 2.88, "Y–Fe": 2.91}, "neighbours": {"Y1": "12 Fe (3 at 2.91, 3 at 2.99 and 6 at 3.00 Å), 3 Al at 3.10 Å and 1 Y at 3.19 Å", "Y2": "12 Fe (3 at 3.01, 6 at 3.04 and 3 at 3.05 Å) and 4 Y (3 at 3.18 and 1 at 3.19 Å)", "Y3": "12 Fe (6 at 2.97, 3 at 3.02 and 3 at 3.17 Å), 1 Al at 3.09 Å and 3 Y at 3.18 Å", "Fe1": "6 Fe (3 at 2.47 and 3 at 2.60 Å), 3 Y at 2.99 Å and 3 Al at 3.01 Å [icosahedron]", "Fe2": "6 Fe (3 at 2.56 and 3 at 2.62 Å) and 6 Y (3 at 3.01 and 3 at 3.02 Å) [icosahedron]", "Fe3": "6 Fe (2 at 2.52, 1 at 2.56 and 3 at 2.60 Å), 4 Y (1 at 2.91, 2 at 2.97 and 1 at 3.05 Å) and 2 Al at 3.02 Å [icosahedron]", "Fe4": "6 Fe at 2.47 to 2.62 Å, 1 Al at 2.88 Å and 5 Y (2 at 3.00, 2 at 3.04 and 1 at 3.17 Å) [icosahedron]", "Al": "12 Fe (3 at 2.88, 3 at 3.01 and 6 at 3.02 Å) and 4 Y (1 at 3.09 and 3 at 3.10 Å)"}, "lowest_mixture_of_other_formulas": [{"formula": "Y6Fe23", "space_group": "Fm-3m", "share_of_atoms": 0.604, "formation_energy_eV_per_atom": -0.017, "structure_is_from": "the Materials Project"}, {"formula": "Y3Al2", "space_group": "I4/mcm", "share_of_atoms": 0.208, "formation_energy_eV_per_atom": -0.4, "structure_is_by_analogy": true}, {"formula": "Fe", "share_of_atoms": 0.188}], "energy_above_that_mixture_meV_per_atom": 96}, "run_times": {"relaxation_and_ground_state": ["The learned potential PET-OMat, first guess at the structure, which DFT may not use (12 atoms): 8 s on 4 vCPUs (AMD EPYC).", "r²SCAN single point, 3 runs (12 atoms, spin-polarised): from 41 s (64 k-points) to 56 s (196 k-points, light settings) on 4 vCPUs (AMD EPYC), summing to 2.4 min.", "r²SCAN single point (24 atoms, 98 k-points, spin-polarised, light settings): 29 s on 16 vCPUs (AMD EPYC).", "r²SCAN relaxation, 7 runs (spin-polarised): from 20 s (12 atoms, 256 k-points, 6 steps) to 1.9 min (24 atoms, 120 k-points, 7 steps) on 16 vCPUs (AMD EPYC), summing to 6.0 min.", "r²SCAN single point, 9 runs (12 atoms, light settings): from 13 s (196 k-points) to 1.7 min (196 k-points, spin-polarised) on 4 vCPUs (AMD EPYC), summing to 5.5 min.", "r²SCAN single point, 15 runs (spin-polarised): from 12 s (24 atoms, 98 k-points, light settings) to 47 s (24 atoms, 128 k-points, light settings) on 16 vCPUs (AMD EPYC), summing to 6.1 min.", "r²SCAN single point with band energies (24 atoms, 256 k-points, bands at 88 k-points, spin-polarised): 93 s on 16 vCPUs (AMD EPYC).", "Together these used 4.3 vCPU-hours."]}}